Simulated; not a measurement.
{"formula": "K2BiScTe4", "space_group": "P2/m", "property": "lattice thermal conductivity", "of": {"temperature_K": 600}, "method": {"name": "the phonons' Boltzmann equation with three-phonon, four-phonon and isotope scattering, and wave-like tunnelling between branches, on forces from r²SCAN+rVV10", "program": "The DFT code, phono3py 4.13 and FourPhonon 1.3, with our own scripts for the force constants", "known_error": "In our tests near 300 K, some in PBEsol, crystals that were too anharmonic for this method or had imaginary modes came out at 0.3 to 4 times the measured value."}, "notes": ["The crystal is taken as perfectly ordered, and any mixing of its elements on one kind of site, as in a solid solution, would usually lower the conductivity, and greatly if their masses differ widely.", "An element's sites are numbered in the order in which the structure lists them.", "Wavevectors q are in the reciprocal axes of the conventional cell.", "The vibrations are calculated without spin–orbit coupling, which can shift them with such heavy atoms.", "The remaining notes are on the crystal's structure and ground state.", "Without spin–orbit coupling, the gap in r²SCAN+rVV10 of a compound of Pb, Bi or Po can be far wider than the real one, as it is in PbTe and Bi₂Te₃.", "With spin–orbit coupling a gap in r²SCAN+rVV10 is usually too narrow, so it needn't be nearer the real one than the gap without."], "caution": "Some of these results are doubtful; see the notes after them.", "values": {"conductivity_W_per_m_K": null}, "structure": {"cell": {"a": 7.704, "b": 4.4, "c": 8.467, "beta": 107.2}, "sites": [["K", "1a", 0, 0, 0], ["K", "1e", 0.5, 0.5, 0], ["Bi", "1f", 0, 0.5, 0.5], ["Sc", "1g", 0.5, 0, 0.5], ["Te", "2m", 0.252, 0, 0.7097], ["Te", "2n", 0.2792, 0.5, 0.2975]], "relaxed_in": "r²SCAN+rVV10", "starting_structure": "a calculated one from the Alexandria database"}, "ground_state": {"method": "r²SCAN+rVV10", "program": "dft", "energy_above_hull_meV_per_atom": 8, "magnetic_order": "none"}, "notes_on_the_results": {"notes": ["The conductivity isn't settled, since in displacements as large as thermal motion's at 600 K the cubic forces are 32.6% of the harmonic ones, and we trust force constants of the lattice at rest only up to 30%. Its phonons' widths are on average 5.8% of their frequencies. The fitted force constants give no imaginary phonon.", "The solution itself came to 0.96 W/(m K), as a mean over directions. That and the figures below may be far off, and count as no values. In our tests, crystals that were too anharmonic mostly came out at 0.4 to 0.9 times their measured conductivities, but CuI at 4 times. The force constants were fitted to the forces in 178 randomly displaced supercells, with Born charges found by perturbation theory with r²SCAN.", "By direction, the solution came to 1.02 W/(m K) along a, 1.17 along b and 0.72 along c, and its principal values are 0.70, 1.02 and 1.17. The lowest lies 3° from the normal to a and b.", "The heat capacity is 1.20 MJ/(m³ K). In displacements as large as classical thermal motion's, the cubic forces are 33% of the harmonic ones. The strongest bonds set that figure, which says little of a loosely held atom. Over all the modes, most of which carry little heat, the phonons' widths are on average 5.8% of their frequencies, and would be 3.7% without four-phonon scattering. Four-phonon collisions make 16% of the scattering of those that carry the heat.", "Half of the heat is carried by phonons below 38 cm⁻¹, and nine tenths below 100, in a spectrum that reaches 222. Half is carried by free paths of over 7.6 nm, in modes that hold 3.1% of the heat capacity. Half is carried by phonons that are faster than 1.5 km/s, and half by those that live longer than 5.2 ps. These medians follow whichever modes still carry the heat, so more scattering can raise them.", "By frequency, in steps of 20 cm⁻¹ from zero, the shares of the heat are 20, 32, 23, 8, 7, 5 and 1%, with 4% above 140. By branch, counted from the lowest at each wavevector, the first 6 carry 24, 21, 21, 6, 7 and 3%, and the other 18 together 18%.", "These are the 8 modes with the largest shares of the heat on this mesh of 1,377 wavevectors, each with its number of equivalent wavevectors, its frequency, speed and lifetime, and their joint share: branch 3 at q = (1/9, 0, 0), ×2, 17 cm⁻¹, 3.4 km/s, 37 ps, 2.3%; branch 1 at q = (1/9, 0, −1/9), ×2, 9 cm⁻¹, 1.7 km/s, 140 ps, 2.0%; branch 3 at q = (0, 0, 1/9), ×2, 14 cm⁻¹, 3.0 km/s, 38 ps, 1.6%; branch 1 at q = (0, 1/17, 1/9), ×4, 11 cm⁻¹, 1.9 km/s, 51 ps, 1.5%; branch 3 at q = (0, 1/17, 0), ×2, 16 cm⁻¹, 3.5 km/s, 17 ps, 1.0%; branch 2 at q = (1/9, 0, −1/9), ×2, 10 cm⁻¹, 1.6 km/s, 65 ps, 0.9%; branch 3 at q = (1/9, 1/17, −1/9), ×4, 24 cm⁻¹, 3.3 km/s, 9.3 ps, 0.9%; branch 1 at q = (1/9, 0, 1/9), ×2, 13 cm⁻¹, 1.8 km/s, 67 ps, 0.8%. The modes nearest Γ also stand for the longer waves that the mesh misses, so their shares, and those of the lowest frequencies, depend on the mesh. The four-phonon rates are sampled at random, so the lifetime and share of a mode that is scattered mostly that way can be far off.", "It would be 18% higher without four-phonon scattering, the same with one isotope of each element, and the same by relaxation times, which treat every collision as resisting the flow. Tunnelling between modes gives 17% of it, or 0.17 W/(m K), which is left out of the shares of the heat above. Our own correction for the longest sound waves, which phono3py's mesh samples poorly, gives 6% of the conductivity. In grains of 100 nm, whose walls scatter every phonon, it is 0.85 W/(m K), or 89% as much. That includes 0.17 W/(m K) of tunnelling, which was calculated again with the walls' scattering added to the modes' widths. Of the heat in those grains, tunnelling aside, half is carried below 43 cm⁻¹ and nine tenths below 103, and the lowest three branches carry 61%. With tunnelling, the conductivity within such a grain is 0.86 W/(m K) along a, 1.06 along b and 0.63 along c. Tunnelling isn't calculated again for the mean values without four-phonon scattering and with one isotope of each element, but is held at 0.17 W/(m K).", "By the fitted force constants, the lowest optical mode at Γ is 42 cm⁻¹, moving the atoms mostly along b, with 51% of its kinetic energy on Te (42% on Te2) and 32% on Bi; and the lowest mode of the waves that double the cell, at q = (1/2, 0, 1/2), is 29 cm⁻¹, with 51% of its kinetic energy on Te (41% on Te1) and 41% on Bi. Under 40 cm⁻¹ the fit can be off by tens of cm⁻¹, and can hide a weak instability. A mode can be low because its atoms are heavy, so these shares needn't show which atom is held most loosely.", "At 600 K its phonons are strongly damped. Heat then also shifts their frequencies, which is left out, and can change the value by a third or more.", "A separate calculation of its harmonic spectrum, by frozen waves, found no imaginary mode at its own wavevectors."]}, "run_times": {"this_property": ["Drawing of randomly displaced supercells: 1 s on 4 vCPUs (Intel Xeon).", "r²SCAN+rVV10 single point, 132 runs: from 8 s (40 atoms, 4 k-points) to 43 s (40 atoms, 2×2×2 k-mesh) on 16 vCPUs, summing to 42 min.", "r²SCAN+rVV10 single point, 50 runs: from 29 s (32 atoms, 4 k-points) to 44 s (24 atoms, 2×2×2 k-mesh) on 4 vCPUs (Intel Xeon), summing to 29 min.", "r²SCAN DFPT permittivity and Born charges with their ground state (8 atoms, 54 k-points, 432-point k-mesh for the density and further k-points of its own for the field's response): 3.3 min on 16 vCPUs (Intel Xeon).", "phono3py and FourPhonon, phonon Boltzmann transport with three-phonon scattering and randomly sampled four-phonon processes, after a fit of force constants to given forces (8 atoms, 1,377 three-phonon q-points): 6.3 min on 16 vCPUs (Intel Xeon).", "Together these used 16 vCPU-hours."]}}